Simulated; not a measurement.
{"material": "amorphous SiO₂/largely crystalline HfO₂ with an oxide layer of 75% Ca and 25% Ra", "family": "dipole layers between amorphous silica and largely crystalline hafnia", "design": {"dopant": "Ca", "codopant": "Ra", "share": 25}, "added_cations_1e14_per_cm2": {"Ca": 5.44, "Ra": 1.81}, "method": "Learned potentials made this structure. NEP89 quenched the two films, and PET-MAD relaxed them, and then, with every mass set to 25 u, melted the middle of the stack at 5000 K, held it at 3200 K for 4.5 ps, cooled it to 1400 K in 9 ps and then to 100 K, and relaxed it. r²SCAN at 500 eV (PAW, Γ point, dipole correction) then relaxed it for up to 12 steps, towards 0.12 eV/Å. Atoms tagged 0 stayed where the potentials put them, and those tagged 2 moved as one body. The undoped stacks' and crystalline oxides' values were calculated beforehand in the DFT code, with the same PAW files. A threshold shift is the vacuum step of a blank, which is the same stack with a layer of HfO₂, less this stack's.", "check_against_measurements": "This method missed its check: for six elements, differences between mean shifts were 0.32 V off, where 0.25 was allowed and predicting no change gives 0.44. That supports a large change's direction, and not its size. The other quantities are unchecked. No measured shift was compared for Ca. No measured shift was compared for Ra.", "limits": "There is no silicon channel, gate metal or fixed charge, and the layer was put at the interface by hand. The potentials have no explicit long-range electrostatics. PET-MAD's energies favour large dipoles more than r²SCAN's do, so it probably exaggerates differences between layers. The slab's free faces can set its gap. The melt's height is fixed by an assumed volume for each oxide, which the added thickness mostly repeats.", "note": "This is one small glass. Its step scatters from glass to glass by 0.6 to 1.2 V, depending on the layer, so only the mean of many is a prediction. A state's shares are as the DFT code divides it among the atoms, and another division would give other shares.", "zero_of_the_shifts": "The blank only adds HfO₂ to HfO₂, which should shift nothing, yet its vacuum step lies 0.26 ± 0.05 V from that of the stack with no layer, for an unknown cause. So the zero of these shifts is unsure by about that much, and those from the blank were mostly more negative than the measured ones.", "threshold_shift_of_all_cells_V": {"mean": -1.107, "standard_error": 0.083, "cells": 127, "mean_from_the_stack_with_no_layer": -0.846}, "r2SCAN": {"vacuum_step_hafnia_less_silica_eV": -0.405, "slab_gap_eV": 4.113, "highest_filled_state_shares": {"O": 0.93, "Si": 0.03, "Hf": 0.0, "Ca": 0.01, "Ra": 0.03}, "lowest_empty_state_shares": {"O": 0.62, "Si": 0.11, "Hf": 0.09, "Ca": 0.15, "Ra": 0.03}, "threshold_shift_V": -0.392, "largest_force_left_eV_per_angstrom": 1.075, "dopants": {"Ca": {"effective_coordination_number": 4.88, "oxygen_bond_angstrom": 2.368, "share_of_its_oxygens_on_Si": 0.52, "share_of_its_oxygens_on_Hf": 0.48}, "Ra": {"effective_coordination_number": 5.99, "oxygen_bond_angstrom": 2.786, "share_of_its_oxygens_on_Si": 0.33, "share_of_its_oxygens_on_Hf": 0.67}}, "Si_O_Si_bridges": 45, "oxygens_on_one_Si": 7, "O_O_bonds": 0}, "structure_from_the_learned_potentials": {"cell_angstrom": [10.5, 10.5, 29.0], "elements": "O Si O O Si O O O Si O O O Si Si O O Si O O Si Si Si O O O O O O O Si Si O O Si O Si Si O Si O O O O O O O Si O O Si O Si O Si O Si O O O Si O O O Si O O Si Si O O O O O O Hf O O Hf O Hf O Hf O O Hf O O O O O O Hf O O Hf Hf O O Hf O Hf O O O O O O Hf Hf Hf O Hf O Hf Hf O Hf O O O O Hf O O O Hf Hf O O Hf O O O Hf O O Hf O O O Hf O O O O Ca O Ca Ca Ca Ra O Ca O Ca O Ra O O O", "tags": "1110100111100111100000000110110111001101000010001111101001101001000010112221222212112121221121211111221121111122211211221122122112221211122212211111111111111111", "positions_angstrom": [[1.501, 10.023, 11.61], [9.004, 7.814, 11.845], [5.968, 6.143, 9.291], [5.727, 4.44, 7.466], [4.709, 9.934, 13.557], [9.86, 3.636, 6.067], [4.069, 10.345, 7.805], [7.703, 7.509, 10.665], [0.913, 0.992, 11.816], [6.891, 3.848, 9.866], [3.628, 9.747, 14.695], [3.89, 1.062, 5.463], [5.192, 7.603, 6.251], [7.244, 2.223, 9.916], [0.918, 5.15, 10.377], [3.181, 5.831, 9.314], [1.616, 6.27, 9.438], [2.062, 2.992, 5.815], [9.553, 6.292, 6.225], [6.739, 4.906, 8.624], [4.602, 10.347, 6.26], [10.162, 10.208, 6.692], [0.714, 2.523, 8.003], [4.682, 3.587, 5.378], [3.867, 2.398, 7.721], [8.252, 7.729, 13.297], [2.172, 1.884, 12.369], [0.279, 1.008, 5.895], [8.714, 2.024, 9.196], [8.393, 8.536, 9.544], [3.622, 2.554, 6.102], [1.403, 7.741, 10.113], [4.571, 2.825, 11.965], [4.273, 7.563, 11.873], [6.201, 0.14, 6.427], [4.479, 6.776, 9.094], [1.436, 8.429, 11.588], [0.614, 1.585, 10.366], [4.22, 1.172, 8.747], [3.337, 1.25, 10.064], [7.399, 4.626, 5.49], [4.439, 8.884, 5.553], [8.222, 4.952, 7.938], [5.248, 6.187, 5.456], [5.879, 1.466, 9.319], [1.017, 6.368, 7.932], [5.783, 4.693, 5.874], [9.318, 7.638, 8.56], [0.134, 8.045, 12.465], [0.066, 4.945, 11.751], [5.182, 8.469, 12.89], [3.638, 1.585, 11.641], [10.054, 1.169, 12.675], [8.778, 4.847, 6.391], [6.036, 0.132, 14.173], [7.301, 9.563, 6.93], [8.658, 9.953, 6.151], [9.739, 3.558, 11.638], [2.724, 7.809, 12.336], [10.303, 7.266, 7.316], [7.622, 1.984, 11.544], [10.142, 0.188, 8.246], [4.367, 7.405, 7.621], [8.983, 2.399, 12.485], [7.586, 9.566, 8.533], [0.325, 8.695, 6.662], [10.347, 1.604, 9.014], [0.586, 2.57, 6.387], [8.424, 2.905, 13.89], [6.732, 8.081, 6.528], [9.29, 9.16, 10.772], [4.42, 7.923, 10.27], [8.758, 9.362, 21.607], [5.259, 6.639, 21.806], [1.76, 8.114, 23.192], [7.03, 8.024, 19.735], [3.501, 1.718, 23.616], [0.006, 0.277, 22.086], [5.252, 4.11, 21.61], [0.006, 5.526, 22.093], [5.986, 4.527, 14.052], [5.261, 8.113, 23.197], [0.003, 2.694, 19.842], [1.23, 2.86, 17.611], [7.007, 0.275, 22.093], [3.156, 8.13, 18.882], [7.005, 1.715, 23.621], [7.019, 0.049, 19.88], [0.009, 9.409, 23.559], [1.757, 6.639, 21.804], [10.409, 5.804, 16.145], [8.723, 3.786, 19.564], [1.756, 1.39, 21.8], [5.621, 10.424, 17.729], [8.753, 2.862, 23.197], [1.784, 9.426, 19.475], [3.649, 3.392, 15.171], [3.553, 5.294, 19.959], [7.092, 1.307, 18.022], [6.863, 2.681, 19.484], [1.753, 2.861, 23.193], [7.012, 9.409, 23.569], [10.426, 0.041, 19.971], [8.839, 2.526, 17.785], [3.508, 6.969, 23.616], [3.717, 5.894, 16.167], [1.771, 5.523, 18.091], [5.112, 3.751, 19.631], [10.462, 1.348, 18.321], [3.697, 6.376, 18.116], [0.005, 1.714, 23.617], [3.507, 5.526, 22.091], [8.758, 6.64, 21.805], [5.258, 4.475, 15.875], [1.723, 3.883, 19.414], [8.756, 1.392, 21.804], [10.297, 6.368, 18.105], [5.272, 4.96, 18.062], [3.511, 9.412, 23.568], [0.01, 6.967, 23.62], [10.431, 5.237, 19.895], [8.752, 9.11, 19.405], [5.264, 9.36, 21.611], [5.257, 1.388, 21.807], [7.022, 5.201, 20.004], [8.76, 8.113, 23.194], [7.006, 5.525, 22.094], [8.624, 7.65, 17.829], [0.187, 8.073, 19.21], [3.506, 0.276, 22.09], [6.996, 4.158, 23.571], [1.763, 9.36, 21.606], [5.379, 7.631, 17.94], [5.253, 2.863, 23.196], [6.89, 5.82, 16.299], [8.684, 5.093, 18.072], [5.319, 9.255, 19.377], [8.747, 4.112, 21.613], [7.01, 6.965, 23.622], [1.753, 4.11, 21.61], [7.006, 6.411, 18.33], [10.498, 4.157, 23.567], [3.502, 4.16, 23.568], [4.264, 0.235, 12.22], [3.588, 10.398, 19.978], [8.395, 4.034, 16.0], [9.351, 6.056, 11.827], [3.44, 4.413, 13.011], [6.198, 2.268, 13.541], [6.853, 5.63, 12.109], [3.484, 1.026, 16.494], [3.458, 2.793, 19.239], [1.819, 4.482, 16.024], [6.279, 2.692, 16.597], [10.27, 6.676, 14.15], [4.674, 6.037, 12.071], [6.747, 8.362, 15.391], [1.417, 0.021, 17.838], [8.752, 0.016, 17.892], [0.997, 5.03, 13.081]]}, "structure_after_r2SCAN": {"cell_angstrom": [10.5, 10.5, 29.0], "elements": "O Si O O Si O O O Si O O O Si Si O O Si O O Si Si Si O O O O O O O Si Si O O Si O Si Si O Si O O O O O O O Si O O Si O Si O Si O Si O O O Si O O O Si O O Si Si O O O O O O Hf O O Hf O Hf O Hf O O Hf O O O O O O Hf O O Hf Hf O O Hf O Hf O O O O O O Hf Hf Hf O Hf O Hf Hf O Hf O O O O Hf O O O Hf Hf O O Hf O O O Hf O O Hf O O O Hf O O O O Ca O Ca Ca Ca Ra O Ca O Ca O Ra O O O", "tags": "1110100111100111100000000110110111001101000010001111101001101001000010112221222212112121221121211111221121111122211211221122122112221211122212211111111111111111", "positions_angstrom": [[1.523, 10.067, 11.539], [8.988, 7.91, 11.827], [5.953, 6.11, 9.318], [5.727, 4.44, 7.466], [4.344, 10.134, 13.489], [9.86, 3.636, 6.067], [4.069, 10.345, 7.805], [7.71, 7.571, 10.667], [0.959, 1.038, 11.801], [6.898, 3.81, 9.828], [2.89, 10.016, 14.055], [3.89, 1.062, 5.463], [5.192, 7.603, 6.251], [7.254, 2.181, 9.888], [0.791, 5.437, 10.543], [3.168, 5.837, 9.374], [1.604, 6.352, 9.445], [2.062, 2.992, 5.815], [9.553, 6.292, 6.225], [6.739, 4.906, 8.624], [4.602, 10.347, 6.26], [10.162, 10.208, 6.692], [0.714, 2.523, 8.003], [4.682, 3.587, 5.378], [3.867, 2.398, 7.721], [8.56, 8.277, 13.364], [2.193, 1.997, 12.276], [0.279, 1.008, 5.895], [8.713, 2.031, 9.144], [8.412, 8.574, 9.546], [3.622, 2.554, 6.102], [1.567, 7.951, 9.828], [4.483, 3.176, 11.698], [4.326, 7.653, 11.858], [6.201, 0.14, 6.427], [4.479, 6.776, 9.094], [1.516, 8.48, 11.358], [0.578, 1.655, 10.377], [4.22, 1.172, 8.747], [3.31, 1.262, 10.035], [7.399, 4.626, 5.49], [4.439, 8.884, 5.553], [8.222, 4.952, 7.938], [5.248, 6.187, 5.456], [5.877, 1.45, 9.3], [1.017, 6.368, 7.932], [5.783, 4.693, 5.874], [9.318, 7.638, 8.56], [0.221, 7.846, 12.058], [-0.118, 5.106, 11.905], [5.007, 8.739, 12.862], [3.664, 1.83, 11.54], [10.11, 1.198, 12.685], [8.778, 4.847, 6.391], [5.417, 0.232, 14.52], [7.301, 9.563, 6.93], [8.658, 9.953, 6.151], [9.683, 3.631, 11.751], [2.711, 7.714, 12.143], [10.303, 7.266, 7.316], [7.637, 1.951, 11.499], [10.142, 0.188, 8.246], [4.367, 7.405, 7.621], [8.96, 2.368, 12.501], [7.586, 9.566, 8.533], [0.325, 8.695, 6.662], [10.347, 1.604, 9.014], [0.586, 2.57, 6.387], [8.31, 2.7, 13.91], [6.732, 8.081, 6.528], [9.266, 9.283, 10.734], [4.497, 7.947, 10.243], [8.302, 9.328, 21.279], [4.802, 6.606, 21.478], [1.303, 8.08, 22.864], [6.63, 8.061, 19.444], [3.044, 1.684, 23.288], [-0.451, 0.243, 21.758], [4.796, 4.076, 21.281], [-0.451, 5.492, 21.765], [6.107, 4.402, 14.007], [4.804, 8.079, 22.868], [-0.459, 2.682, 19.481], [0.821, 2.773, 17.24], [6.55, 0.242, 21.765], [1.931, 7.953, 17.868], [6.548, 1.681, 23.293], [6.624, 0.098, 19.595], [-0.448, 9.375, 23.231], [1.3, 6.605, 21.476], [9.99, 5.932, 15.871], [8.27, 3.813, 19.214], [1.299, 1.356, 21.472], [5.222, 10.458, 17.458], [8.296, 2.828, 22.869], [1.226, 9.359, 19.06], [3.389, 3.502, 14.749], [3.08, 5.291, 19.623], [6.647, 1.383, 17.673], [6.404, 2.704, 19.165], [1.297, 2.827, 22.865], [6.556, 9.375, 23.241], [9.965, 0.059, 19.618], [8.38, 2.607, 17.439], [3.052, 6.935, 23.288], [3.232, 5.888, 15.819], [1.269, 5.328, 17.739], [4.662, 3.792, 19.29], [9.988, 1.36, 17.935], [3.103, 6.371, 17.731], [-0.451, 1.68, 23.289], [3.05, 5.492, 21.763], [8.301, 6.606, 21.477], [4.91, 4.528, 15.619], [1.275, 3.799, 19.074], [8.299, 1.358, 21.476], [9.886, 6.406, 17.873], [4.819, 4.982, 17.717], [3.054, 9.378, 23.239], [-0.446, 6.933, 23.292], [9.981, 5.208, 19.591], [8.316, 9.148, 19.087], [4.808, 9.326, 21.283], [4.8, 1.354, 21.479], [6.543, 5.21, 19.679], [8.303, 8.079, 22.866], [6.549, 5.491, 21.766], [8.19, 7.708, 17.528], [-0.417, 8.033, 19.133], [3.049, 0.242, 21.762], [6.54, 4.124, 23.242], [1.306, 9.327, 21.278], [4.699, 7.651, 17.981], [4.796, 2.83, 22.867], [6.365, 6.088, 16.049], [8.223, 5.188, 17.773], [4.982, 9.347, 19.115], [8.291, 4.078, 21.284], [6.554, 6.932, 23.293], [1.297, 4.076, 21.282], [6.504, 6.493, 18.059], [10.042, 4.124, 23.238], [3.045, 4.127, 23.239], [4.495, 0.654, 12.239], [3.101, 10.116, 19.565], [8.03, 4.362, 15.605], [9.055, 6.067, 12.035], [3.173, 4.654, 12.776], [6.002, 2.196, 13.587], [6.748, 5.246, 11.992], [3.053, 1.055, 16.235], [3.043, 2.745, 18.948], [1.357, 4.418, 15.603], [5.793, 2.741, 16.348], [10.561, 7.308, 14.272], [4.789, 6.175, 12.191], [6.848, 8.638, 15.244], [0.87, -0.007, 17.456], [8.274, 0.048, 17.504], [0.848, 5.184, 13.206]]}, "run_times": ["melt and quench of 2 cells with the learned potential PET-MAD, 64 runs (160 atoms): 3,443 to 6,582 s each on 4 vCPUs (AMD EPYC, Intel Xeon).", "r²SCAN relaxation, 127 runs (160 atoms): 231 to 2,718 s each on 16 vCPUs (AMD EPYC, Intel Xeon).", "HSE06 single point, 4 runs (160 atoms): 812 to 946 s each on 16 vCPUs (Intel Xeon)."]}